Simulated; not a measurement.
{"formula": "GdRu2Si2", "space_group": "I4/mmm", "property": "plasma frequency and Fermi velocity", "method": {"name": "r²SCAN", "program": "The DFT code and BoltzTraP2 26.3.1", "known_error": "In our tests on 28 metals, its plasma frequencies missed the measured ones by 13% in the median and were mostly too high, most of all in the magnets Fe and FeSn, at 1.7 and 2.6 times the measured."}, "notes": ["BoltzTraP2 interpolated the bands from 264 irreducible k-points. The sums over the Fermi surface are at 300 K, without spin–orbit coupling. The plasma frequency is Drude's, unscreened. All electrons are taken to have one mean free path λ, which isn't calculated. Correlations that make electrons heavier are left out.", "These are the figures of the magnetic order that is given, and can change much with that order.", "The remaining notes are on the crystal's structure and ground state.", "r²SCAN can choose the wrong magnetic order in a metal."], "caution": "The crystal's structure or ground state is in some doubt; see the notes after the results.", "structure": {"cell": {"a": 4.173, "c": 9.607}, "sites": [["Gd", "2a", 0, 0, 0], ["Ru", "4d", 0, 0.5, 0.25], ["Si", "4e", 0, 0, 0.3663]], "relaxed_in": "r²SCAN", "starting_structure": "a calculated one from the Materials Project"}, "values": {"plasma_frequency_eV": 4.73, "rms_fermi_velocity_1e5_m_per_s": 5.65, "resistivity_times_mean_free_path_1e-16_ohm_m2": 13.0, "lowest_plasma_frequency_eV": 4.14, "highest_plasma_frequency_eV": 5.73, "resistivity_times_mean_free_path_along_best_axis_1e-16_ohm_m2": 9.19, "resistivity_times_mean_free_path_along_worst_axis_1e-16_ohm_m2": 16.5, "spin_polarisation_of_current_percent": 20}, "ground_state": {"method": "r²SCAN", "program": "dft", "energy_above_hull_meV_per_atom": 0, "magnetic_order": "ferromagnetic", "kind_of_order_is_decided_in_this_method": false}, "notes_on_the_results": {"notes": ["The plasma frequency is 4.14 eV in the ab plane and 5.73 along c, with a root mean square of 4.73.", "The resistivity times λ is 16.5 × 10⁻¹⁶ Ω m² in the ab plane and 9.19 along c, with a harmonic mean of 13.0.", "The mean plasma frequency is 3.67 eV for the majority spin and 2.99 eV for the minority spin, which add in squares. In these sums the two spins have 0.20 and 0.25 states per eV and atom, with root-mean-square velocities of 6.61 and 4.77 × 10⁵ m/s. With one relaxation time, the current's spin polarisation is 20%, in favour of the majority spin.", "The remaining notes are on the crystal's structure and ground state.", "The magnetic order is undecided, since the lowest states are too close to rank with confidence."]}, "run_times": {"this_property": ["r²SCAN single point with band energies (5 atoms, 1,152 k-points, bands at 89 k-points, spin-polarised): 17 s on 4 vCPUs (AMD EPYC).", "r²SCAN single point with band energies, 2 runs (5 atoms, 1,152 k-points, spin-polarised): 11 s (bands at 264 k-points) and 12 s (bands at 320 k-points) on 16 vCPUs (AMD EPYC).", "BoltzTraP2, band interpolation and Boltzmann transport, 2 runs (5 atoms, 10 bands): 11 s (89 irreducible k-points) and 11 s (264 irreducible k-points) on 4 vCPUs (Intel Xeon).", "Together these used 8.7 vCPU-minutes."]}}